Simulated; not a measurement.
{"step": "Al(CH3)2F* → Al(CH3)F* + CH3*", "face": "Ru(0001)", "about": "Part of a network of reactions for the thermal atomic layer deposition of Ru on itself. The slab was cut from the crystal at rev-vdW-DF2's lattice (a = 2.711, c = 4.276 Å), and is 6.4 Å thick, with its lowest 50% of atoms held. In rev-vdW-DF2's tests of this slab with Cl, CO and an adatom, a finer k-mesh than the energies' moved an energy of adsorption by up to 0.01 eV (0.5%), a wider cell (where the site was the same) by 0.01 eV (0.6%), and more held layers by 0.07 eV (3.3%), where the percentages are of those energies' mean size.", "method": "Plane-wave PAW DFT in our DFT code. rev-vdW-DF2 made the structures and vibrations, from starts that learned potentials proposed, and r²SCAN+rVV10, optB88-vdW and RPBE are single points on those structures. optB88-vdW is close kin to rev-vdW-DF2, so their agreement shows little, and RPBE has no dispersion, so it binds large fragments too weakly. A star marks what is adsorbed. Each fragment is alone in its cell on a clean face, where a film that grows is crowded and rough. Energies are electronic, with no zero-point energy unless they say so. The slab is Ru64, with its lowest 32 atoms held, in a cell of 1.02 nm² by 25 Å, with a dipole correction. Its k-mesh is 2×2 shifted for structures and 3×3 shifted for energies, which are extrapolated from a Gaussian smearing of 0.2 eV. Each energy had a search for lower electronic states. rev-vdW-DF2's also tested for a magnet, and the other methods have spin only where it found one. Wavenumbers are with the slab held still, so by the reduced mass the stretch of a bond to one of its atoms is too low, by up to about half where that atom is much the lighter. Reactants and products are each at their lowest found, and apart, from runs that aren't among those timed here. Free molecules and solids were relaxed in rev-vdW-DF2 too, in cells and meshes of their own, and each method has one cutoff for them and the slab. Atoms count as bonded within 1.22 times the sum of their covalent radii plus 0.1 Å, and hollows of different stacking aren't told apart.", "search": "The learned potential PET-MAD began 18 scans and 40 guesses with the bonds half made, and refined the lowest, which it also tried at 24 other places. Another learned potential climbed from 32 copies of the lowest tops. DFT tried 3 of the lowest paths, and a lower one may exist. Moves between sites and conformers are taken to be faster than the step. One calculator jumped between all these structures, which is the likely cause of any warning on its trajectory's energy.", "known_errors": ["Against 15 barriers of small molecules on Ru, Rh, Ir and NiAl, derived from measurements (three are those of functionals that match molecular beams, one of them RPBE), the mean absolute error was 0.41 eV (46% of the mean size) in rev-vdW-DF2, 0.50 (55%) in r²SCAN+rVV10, 0.35 (39%) in optB88-vdW and 0.16 (18%) in RPBE. On average rev-vdW-DF2 put the 7 from the gas 0.56 eV (77%) too low, the 5 splittings on the surface 0.29 eV (31%) too low and the 3 recombinations 0.28 eV (22%) too high. In rev-vdW-DF2, 29 differences between them of over 0.2 eV (0.87 on average) were 58% off, and 86% had the right sign. So rev-vdW-DF2 missed our pass mark (0.2 eV and 25%, with differences under 50% off and 85% right in sign). RPBE met it. Trends between faces are barely tested. No measured case had a halogen, a precursor or a large ligand, or was on Mo or a silicide.", "In all 26 whole reactions that were checked against tabulated enthalpies (of metal halides, carbonyls and RuO₄), all four methods put the way from the gaseous precursor to the film too far uphill, by a mean 1.6 to 1.9 eV a molecule (47% to 57% of the mean size). Their spread doesn't show this error, and how it's shared among the steps is unknown.", "A random 162 steps were searched again on PET-MAD alone, about three times as hard and from another seed. In rev-vdW-DF2 its top was over 0.1 eV lower (about 14% of a typical barrier) in 24, and that much higher in 11. Only 10 of the lower ones were converged saddles that lead to the products, and those were at most 0.5 eV lower.", "As a test of the program alone, VASP made r²SCAN+rVV10 single points on the same structures for 1099 steps of smaller fragments without spin. Its barriers differed from our DFT code's by a mean 0.004 eV (0.6% of their mean size), and by at most 0.03."], "outcome": "On the lowest proposed path DFT found no saddle, and its start relaxed straight to the products. The top is no stationary point: DFT relaxed it with its reacting coordinates held where PET-MAD's path was highest, and with springs on any other bond within the adsorbate that was about to part.", "top_above_the_free_molecule_eV": {"rev-vdW-DF2": -2.1, "r²SCAN+rVV10": -2.55, "optB88-vdW": -1.9, "RPBE": -0.74, "range": "1.81 eV, 99% of their mean size (0.65 eV without RPBE)", "signs": "agree"}, "rates": {"about": "By transition-state theory, at kT/h over the highest in free energy of the top and the two sides, with no tunnelling, diffusion or count of equivalent paths. Where two fragments meet, a constant is per site, and is to be multiplied by both coverages. The adsorbate's atoms vibrate harmonically on a rigid slab, with imaginary modes and those under 50 cm⁻¹ raised to that, which understates the entropy of what is loosely bound.", "°C": [200, 300, 400], "backward": {"rev-vdW-DF2_zero_point_change_to_the_top_eV": 0.01, "rev-vdW-DF2_prefactor_over_the_top_at_300_°C_per_s": "8.0e+11", "log10_rate_constant_per_s": {"rev-vdW-DF2": [10.0, 10.3, 10.5], "r²SCAN+rVV10": [10.3, 10.5, 10.7], "optB88-vdW": [10.0, 10.3, 10.5], "RPBE": [9.6, 10.0, 10.2], "range": [0.7, 0.5, 0.5], "range_without_RPBE": [0.3, 0.2, 0.2]}}}, "in_rev-vdW-DF2": {"apart": {"Al(CH3)F*": "Al to 3 Ru; C to 1 Ru", "CH3*": "C to 3 Ru"}, "along_the_path": {"top": {"eV_against_the_top_on_the_structures_mesh": 0.0, "parting_Al1–C2_Å": 3.06, "bonded": "Al to 3 Ru; C to 3 Ru; H to 1 Ru; C to 1 Ru"}, "after": {"eV_against_the_top_on_the_structures_mesh": 0.08, "parting_Al1–C2_Å": 2.94, "bonded": "Al to 3 Ru; C to 2 Ru; H to 1 Ru; C to 1 Ru"}}, "at_the_top": {"bonds_to_the_slab_Å": {"Al1–Ru(s)": [2.47, 2.54, 2.57], "C2–Ru(s)": [2.17, 2.33, 2.47], "H3–Ru(s)": [1.93], "C6–Ru(s)": [2.31]}, "own_bonds_Å": {"C2–H3": 1.17, "Al1–C6": 2.17, "Al1–F10": 1.67}, "bader_charge_e": 0.43, "bader_charges_e": {"Al1": 2.07, "C2": -0.36, "C6": -0.57, "F10": -0.88}, "work_function_eV": {"clean": 5.3, "with_it": 5.12}, "d_band_centre_of_the_bonded_atoms_when_clean_eV": -1.46, "largest_move_of_a_slab_atom_Å": 0.11, "wavenumbers_cm-1": "72 78 101 109 144 172 177 216 248 284 389 392 413 497 610 681 747 793 1163 1177 1341 1368 1378 1453 2288 2547 2876 2920 2928 2966", "structure_Å": "Al1 0.00 0.00 1.96; C2 -2.49 -1.76 1.76; H3 -2.71 -2.90 1.89; H4 -3.48 -1.26 2.03; H5 -1.90 -1.61 2.68; C6 1.72 -1.25 2.36; H7 2.05 -0.43 3.03; H8 2.65 -1.82 2.17; H9 1.08 -1.94 2.94; F10 -0.53 0.16 3.54; Ru(s) -1.40 -1.00 0.06; Ru(s) 0.03 1.49 0.00; Ru(s) 1.42 -0.97 0.09; Ru(s) -2.66 -3.29 0.01; Ru(s) -4.03 -0.92 0.02"}}, "notes": ["Al(CH3)2F* has no energy, as it relaxed to AlF* + 2 CH3*.", "No barrier was sought between the gas and its adsorbed state."], "run_times": ["a search for a fragment's poses with the learned potential PET-MAD (74 atoms): 984 s on 16 vCPUs (Intel Xeon).", "a search for a step's saddles with the learned potential PET-MAD (74 atoms): 618 s on 16 vCPUs (Intel Xeon).", "rev-vdW-DF2 search for a saddle and its ends in our DFT code, with the learned potential PET-MAD choosing the steps, 2 runs (74 atoms): 390 to 1,263 s each on 16 vCPUs (AMD EPYC, Intel Xeon).", "rev-vdW-DF2 relaxation of a slab in our DFT code (64 atoms): 29 s on 16 vCPUs (AMD EPYC).", "rev-vdW-DF2 single point on a slab in our DFT code, with a search for lower electronic states, 3 runs (64 to 74 atoms): 18 to 399 s each on 16 vCPUs (AMD EPYC).", "r²SCAN+rVV10 single point on a slab in our DFT code, with a search for lower electronic states, 2 runs (64 to 74 atoms): 115 to 201 s each on 16 vCPUs (AMD EPYC).", "optB88-vdW single point on a slab in our DFT code, with a search for lower electronic states, 2 runs (64 to 74 atoms): 35 to 59 s each on 16 vCPUs (AMD EPYC).", "RPBE single point on a slab in our DFT code, with a search for lower electronic states, 2 runs (64 to 74 atoms): 31 to 42 s each on 16 vCPUs (AMD EPYC).", "searches for saddles and their ends with a learned potential, and not DFT (74 atoms): 24 s on one shared H100.", "rev-vdW-DF2 force constants of an adsorbate by finite differences in our DFT code, 2 runs (74 atoms): 483 to 599 s each on 16 vCPUs (AMD EPYC)."]}